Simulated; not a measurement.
{"material": "amorphous SiO₂/largely crystalline HfO₂ with an oxide layer of 50% Dy and 50% P", "family": "dipole layers between amorphous silica and largely crystalline hafnia", "design": {"dopant": "Dy", "codopant": "P", "share": 50}, "added_cations_1e14_per_cm2": {"Dy": 3.63, "P": 3.63}, "method": "Learned potentials made this structure. NEP89 quenched the two films, and PET-MAD relaxed them, and then, with every mass set to 25 u, melted the middle of the stack at 5000 K, held it at 3200 K for 4.5 ps, cooled it to 1400 K in 9 ps and then to 100 K, and relaxed it. r²SCAN in our DFT code at 500 eV (PAW, Γ point, dipole correction) then relaxed it for up to 12 steps, towards 0.12 eV/Å. Atoms tagged 0 stayed where the potentials put them, and those tagged 2 moved as one body. The undoped stacks' and crystalline oxides' values were calculated beforehand in our DFT code, with the same PAW files. A threshold shift is the vacuum step of a blank, which is the same stack with a layer of HfO₂, less this stack's. The learned potential is poor for open 4f shells, so it melted Y in place of Dy, and only the DFT relaxation tells the two apart. There Dy is trivalent, with its 4f electrons held in the core, so their levels are left out of the gap. In trials with P alone, no chain of bonds joined the silica to the hafnia in 3 of 16 cells. The shift of such a cell is that of two separate faces with the oxide between them, and not of a bonded gate stack.", "check_against_measurements": "This method missed its check: for six elements, differences between mean shifts were 0.32 V off, where 0.25 was allowed and predicting no change gives 0.44. That supports a large change's direction, and not its size. The other quantities are unchecked. Measured with Dy alone, in other stacks: about −0.25 V from a 1 nm cap, of which an unknown share reached the interface (Van Elshocht et al., Journal of Vacuum Science and Technology B 27, 209, 2009). No measured shift was compared for P.", "limits": "There is no silicon channel, gate metal or fixed charge, and the layer was put at the interface by hand. The potentials have no explicit long-range electrostatics. PET-MAD's energies favour large dipoles more than r²SCAN's do, so it probably exaggerates differences between layers. The slab's free faces can set its gap. The melt's height is fixed by an assumed volume for each oxide, which the added thickness mostly repeats.", "note": "This is one small glass. Its step scatters from glass to glass by 0.6 to 1.2 V, depending on the layer, so only the mean of many is a prediction. A state's shares are as our DFT code divides it among the atoms, and another division would give other shares.", "caution": "Some of these results are doubtful; see the notes after them.", "zero_of_the_shifts": "The blank only adds HfO₂ to HfO₂, which should shift nothing, yet its vacuum step lies 0.26 ± 0.05 V from that of the stack with no layer, for an unknown cause. So the zero of these shifts is unsure by about that much, and those from the blank were mostly more negative than the measured ones. This layer's mean shift is negative from the blank and positive from the stack with no layer, so the calculation doesn't show which way it moves a threshold.", "threshold_shift_of_all_cells_V": {"mean": -0.204, "standard_error": 0.08, "cells": 128, "mean_from_the_stack_with_no_layer": 0.061}, "r2SCAN": {"vacuum_step_hafnia_less_silica_eV": -1.234, "slab_gap_eV": 3.752, "highest_filled_state_shares": {"O": 0.96, "Si": 0.01, "Hf": 0.01, "P": 0.01, "Dy": 0.0}, "lowest_empty_state_shares": {"O": 0.41, "Si": 0.0, "Hf": 0.59, "P": 0.0, "Dy": 0.0}, "threshold_shift_V": 0.227, "largest_force_left_eV_per_angstrom": 0.097, "dopants": {"Dy": {"effective_coordination_number": 4.61, "oxygen_bond_angstrom": 2.217, "share_of_its_oxygens_on_Si": 0.29, "share_of_its_oxygens_on_Hf": 0.53}, "P": {"effective_coordination_number": 3.98, "oxygen_bond_angstrom": 1.538, "share_of_its_oxygens_on_Si": 0.19, "share_of_its_oxygens_on_Hf": 0.5}}, "Si_O_Si_bridges": 43, "oxygens_on_one_Si": 10, "O_O_bonds": 0}, "structure_from_the_learned_potentials": {"cell_angstrom": [10.5, 10.5, 30.0], "elements": "O Si O Si O O O O O O Si O Si O O O O Si O Si O O O Si O O Si O O O O Si Si Si O O Si O Si O O O O O O O Si Si Si O Si O Si Si O Si O O O O Si O Si Si O O O O O O Si O O Hf O O Hf Hf Hf Hf O Hf O O Hf O Hf Hf Hf Hf O Hf O O O Hf O O Hf Hf O O O O O O O O O O O Hf Hf O O O O O Hf O Hf Hf O Hf Hf O O O Hf O O O O O O O Hf O O O O O O O P O Dy O O O P O O O O O O O O Dy Dy P O O O P O Dy", "tags": "011100111010010010100100011001100000111000110001110100000111101111111011211212222112122221111221122112222122121211212221211211122221121111121211111111111111111111111111", "positions_angstrom": [[3.092, 1.121, 7.646], [0.243, 8.997, 11.121], [4.984, 5.244, 10.146], [5.94, 8.672, 10.902], [2.183, 6.984, 5.855], [3.866, 6.94, 7.896], [1.5, 1.896, 9.862], [10.112, 8.397, 9.72], [1.789, 0.359, 14.177], [9.058, 6.115, 8.564], [2.925, 8.668, 10.112], [5.565, 9.463, 7.488], [1.804, 0.98, 8.612], [0.196, 6.038, 10.637], [3.583, 2.873, 5.832], [0.832, 9.074, 6.494], [9.505, 2.312, 10.379], [8.568, 6.41, 7.054], [2.254, 9.865, 9.157], [7.041, 9.083, 8.049], [3.903, 4.361, 8.129], [10.022, 8.078, 12.266], [1.005, 6.893, 8.167], [4.42, 4.039, 6.615], [9.868, 6.897, 6.164], [5.791, 7.25, 11.601], [7.825, 2.1, 13.823], [9.535, 0.22, 5.485], [8.294, 2.97, 8.115], [0.991, 2.143, 12.361], [4.453, 9.251, 10.492], [8.001, 0.454, 6.018], [0.483, 0.132, 6.22], [3.167, 1.306, 6.041], [6.786, 10.088, 5.28], [8.024, 4.979, 6.431], [2.684, 6.083, 13.602], [6.351, 4.904, 12.403], [7.915, 4.596, 12.034], [7.524, 7.674, 7.296], [7.779, 2.079, 5.84], [0.487, 0.898, 7.667], [6.913, 8.727, 9.604], [8.968, 5.711, 12.575], [7.997, 10.326, 7.547], [5.934, 3.531, 6.822], [3.774, 6.914, 6.251], [8.098, 2.86, 9.754], [2.29, 1.392, 13.073], [1.828, 8.674, 11.323], [7.532, 3.424, 6.763], [3.799, 5.579, 12.516], [3.947, 5.738, 9.002], [5.308, 9.598, 5.891], [4.627, 8.132, 5.54], [0.841, 7.464, 6.643], [4.285, 0.281, 5.473], [6.808, 2.006, 10.177], [6.607, 9.727, 11.922], [10.445, 0.059, 11.166], [0.311, 1.632, 10.985], [4.343, 5.45, 5.787], [10.321, 6.836, 9.289], [5.176, 5.761, 11.689], [7.998, 4.359, 10.438], [3.193, 2.601, 13.87], [3.365, 0.958, 11.983], [3.147, 6.974, 10.021], [8.805, 0.848, 13.81], [1.712, 0.873, 5.409], [10.346, 6.47, 12.184], [8.283, 3.229, 12.789], [3.688, 3.227, 22.713], [4.292, 8.535, 15.633], [7.163, 2.066, 17.508], [8.888, 8.473, 24.668], [8.532, 10.156, 20.598], [10.185, 3.222, 24.296], [2.274, 8.475, 23.195], [4.937, 3.223, 24.297], [6.409, 10.223, 22.905], [7.376, 9.845, 13.946], [5.377, 8.498, 17.353], [8.938, 6.722, 22.71], [6.644, 8.1, 18.828], [8.888, 1.475, 24.667], [10.185, 6.722, 24.295], [10.186, 10.222, 24.296], [7.522, 1.473, 23.192], [9.9, 3.164, 20.736], [10.114, 0.976, 20.436], [7.269, 4.947, 19.332], [7.404, 10.475, 15.953], [8.937, 10.222, 22.71], [3.639, 8.476, 24.671], [9.323, 6.887, 20.691], [8.353, 3.216, 19.522], [3.639, 4.979, 24.672], [2.273, 4.976, 23.196], [3.57, 7.031, 20.566], [2.144, 8.249, 16.685], [0.829, 4.973, 24.718], [3.639, 1.476, 24.67], [8.889, 4.974, 24.668], [1.16, 6.725, 22.907], [8.712, 8.702, 15.039], [8.939, 3.223, 22.709], [6.082, 8.472, 24.716], [4.548, 1.491, 19.544], [6.41, 3.222, 22.907], [4.35, 3.646, 15.857], [4.936, 10.222, 24.297], [4.764, 4.707, 17.587], [6.911, 10.27, 19.256], [6.081, 1.472, 24.718], [10.252, 5.137, 20.571], [1.16, 3.223, 22.908], [1.16, 10.225, 22.908], [7.523, 4.973, 23.192], [7.555, 1.404, 21.124], [2.272, 1.474, 23.196], [1.266, 10.235, 20.442], [7.676, 8.328, 20.991], [7.522, 8.473, 23.193], [6.532, 1.827, 19.428], [5.605, 3.716, 19.331], [5.637, 6.178, 18.842], [3.688, 10.224, 22.712], [4.936, 6.722, 24.296], [6.409, 6.722, 22.905], [3.688, 6.726, 22.712], [2.945, 5.003, 20.974], [8.261, 6.668, 18.998], [0.831, 8.473, 24.72], [8.187, 8.685, 17.56], [6.958, 4.474, 17.103], [3.13, 3.094, 20.239], [7.639, 5.288, 21.17], [2.288, 1.404, 21.115], [0.831, 1.472, 24.72], [1.997, 10.39, 18.66], [6.081, 4.972, 24.718], [4.884, 8.401, 19.982], [3.14, 3.934, 18.352], [2.302, 6.893, 17.357], [10.167, 8.794, 20.388], [5.436, 1.105, 11.564], [5.661, 8.961, 14.39], [2.469, 7.04, 18.879], [1.959, 2.759, 16.044], [3.014, 3.433, 15.136], [1.161, 6.128, 13.044], [3.206, 7.399, 14.307], [9.882, 10.272, 16.686], [3.678, 6.326, 16.834], [2.315, 8.491, 21.093], [9.284, 3.462, 16.993], [1.106, 3.094, 19.626], [3.713, 10.296, 16.363], [4.164, 10.084, 18.527], [1.516, 10.482, 16.229], [8.572, 9.547, 16.354], [6.393, 1.379, 13.496], [1.148, 5.95, 17.09], [7.616, 2.966, 15.218], [7.812, 3.205, 16.714], [2.497, 4.826, 14.705], [0.888, 3.898, 17.622]]}, "structure_after_r2SCAN": {"cell_angstrom": [10.5, 10.5, 30.0], "elements": "O Si O Si O O O O O O Si O Si O O O O Si O Si O O O Si O O Si O O O O Si Si Si O O Si O Si O O O O O O O Si Si Si O Si O Si Si O Si O O O O Si O Si Si O O O O O O Si O O Hf O O Hf Hf Hf Hf O Hf O O Hf O Hf Hf Hf Hf O Hf O O O Hf O O Hf Hf O O O O O O O O O O O Hf Hf O O O O O Hf O Hf Hf O Hf Hf O O O Hf O O O O O O O Hf O O O O O O O P O Dy O O O P O O O O O O O O Dy Dy P O O O P O Dy", "tags": "011100111010010010100100011001100000111000110001110100000111101111111011211212222112122221111221122112222122121211212221211211122221121111121211111111111111111111111111", "positions_angstrom": [[3.092, 1.121, 7.646], [0.216, 9.02, 11.1], [4.91, 5.229, 10.199], [5.895, 8.71, 10.894], [2.183, 6.984, 5.855], [3.866, 6.94, 7.896], [1.487, 1.915, 9.851], [10.098, 8.411, 9.696], [1.633, 0.368, 14.188], [9.058, 6.115, 8.564], [2.898, 8.681, 10.106], [5.565, 9.463, 7.488], [1.804, 0.98, 8.612], [0.175, 6.06, 10.638], [3.583, 2.873, 5.832], [0.832, 9.074, 6.494], [9.473, 2.345, 10.383], [8.568, 6.41, 7.054], [2.23, 9.874, 9.148], [7.041, 9.083, 8.049], [3.903, 4.361, 8.129], [9.98, 8.113, 12.242], [1.005, 6.893, 8.167], [4.42, 4.039, 6.615], [9.868, 6.897, 6.164], [5.718, 7.292, 11.596], [7.652, 2.214, 13.875], [9.535, 0.22, 5.485], [8.294, 2.97, 8.115], [0.926, 2.177, 12.357], [4.418, 9.294, 10.467], [8.001, 0.454, 6.018], [0.483, 0.132, 6.22], [3.167, 1.306, 6.041], [6.786, 10.088, 5.28], [8.024, 4.979, 6.431], [2.585, 6.116, 13.644], [6.291, 4.966, 12.423], [7.845, 4.637, 12.037], [7.524, 7.674, 7.296], [7.779, 2.079, 5.84], [0.487, 0.898, 7.667], [6.891, 8.743, 9.612], [8.896, 5.769, 12.54], [7.997, 10.326, 7.547], [5.934, 3.531, 6.822], [3.774, 6.914, 6.251], [8.064, 2.875, 9.754], [2.187, 1.402, 13.108], [1.799, 8.689, 11.311], [7.532, 3.424, 6.763], [3.734, 5.63, 12.578], [3.947, 5.738, 9.002], [5.308, 9.598, 5.891], [4.627, 8.132, 5.54], [0.841, 7.464, 6.643], [4.285, 0.281, 5.473], [6.768, 2.022, 10.158], [6.521, 9.774, 11.933], [10.422, 0.084, 11.139], [0.285, 1.658, 10.968], [4.343, 5.45, 5.787], [10.315, 6.847, 9.283], [5.097, 5.806, 11.725], [7.932, 4.369, 10.446], [3.049, 2.603, 13.957], [3.285, 0.976, 12.039], [3.145, 7.0, 10.01], [8.61, 0.946, 13.941], [1.712, 0.873, 5.409], [10.289, 6.505, 12.17], [8.211, 3.301, 12.845], [3.274, 3.464, 22.806], [4.006, 8.735, 15.669], [6.87, 2.219, 17.567], [8.474, 8.711, 24.761], [8.152, 10.381, 20.696], [9.771, 3.459, 24.389], [1.86, 8.712, 23.288], [4.523, 3.46, 24.39], [5.995, 10.46, 22.998], [7.128, 9.977, 13.993], [5.03, 8.676, 17.408], [8.524, 6.959, 22.803], [6.316, 8.258, 18.868], [8.474, 1.713, 24.76], [9.771, 6.959, 24.388], [9.772, 10.459, 24.39], [7.108, 1.71, 23.285], [9.572, 3.382, 20.843], [9.74, 1.206, 20.553], [6.978, 5.135, 19.402], [7.13, 10.602, 16.008], [8.523, 10.459, 22.803], [3.225, 8.713, 24.764], [8.968, 7.131, 20.807], [8.05, 3.414, 19.612], [3.225, 5.216, 24.765], [1.859, 5.213, 23.289], [3.159, 7.26, 20.652], [1.836, 8.372, 16.65], [0.416, 5.21, 24.811], [3.225, 1.713, 24.763], [8.475, 5.212, 24.762], [0.746, 6.962, 23.0], [8.409, 8.799, 15.088], [8.525, 3.46, 22.802], [5.668, 8.709, 24.809], [4.194, 1.666, 19.577], [5.996, 3.459, 23.0], [4.125, 3.672, 15.972], [4.522, 10.459, 24.39], [4.481, 4.844, 17.646], [6.592, 10.45, 19.301], [5.667, 1.71, 24.812], [9.87, 5.364, 20.78], [0.746, 3.46, 23.002], [0.746, 10.462, 23.001], [7.109, 5.21, 23.285], [7.129, 1.611, 21.207], [1.858, 1.711, 23.289], [0.889, 10.47, 20.503], [7.31, 8.552, 21.093], [7.108, 8.71, 23.286], [6.179, 2.001, 19.469], [5.296, 3.904, 19.384], [5.394, 6.349, 18.781], [3.274, 10.461, 22.805], [4.522, 6.959, 24.389], [5.995, 6.96, 22.998], [3.275, 6.963, 22.805], [2.589, 5.226, 21.014], [7.974, 6.861, 19.113], [0.417, 8.71, 24.813], [7.826, 8.759, 17.573], [6.696, 4.62, 17.138], [2.753, 3.318, 20.286], [7.201, 5.506, 21.255], [1.9, 1.646, 21.193], [0.417, 1.709, 24.813], [1.621, 10.584, 18.72], [5.667, 5.209, 24.811], [4.54, 8.532, 20.044], [2.826, 4.085, 18.394], [2.003, 7.049, 17.39], [9.791, 9.034, 20.486], [5.338, 1.138, 11.516], [5.356, 9.208, 14.413], [2.169, 7.308, 18.898], [1.71, 2.817, 16.072], [2.822, 3.454, 15.198], [1.079, 6.15, 13.053], [3.077, 7.426, 14.374], [9.581, 10.322, 16.775], [3.361, 6.434, 16.905], [1.927, 8.731, 21.173], [9.005, 3.565, 17.024], [0.741, 3.354, 19.672], [3.378, 10.459, 16.454], [3.792, 10.23, 18.603], [1.194, 10.611, 16.244], [8.265, 9.641, 16.406], [6.235, 1.5, 13.45], [0.846, 6.093, 17.179], [7.329, 3.084, 15.251], [7.523, 3.341, 16.752], [2.347, 4.852, 14.733], [0.611, 4.016, 17.602]]}, "notes_on_the_results": {"known_limit": "Where our DFT code holds a lanthanide's 4f shell in the core, it uses pslibrary's PAW files with an added f projector. That projector was set by agreement with VASP, so a repeat in VASP isn't wholly independent. "}, "run_times": ["melt and quench of 2 cells with the learned potential PET-MAD, 64 runs (168 atoms): 2,572 to 6,268 s each on 4 vCPUs (AMD EPYC, Intel Xeon).", "r²SCAN relaxation in our DFT code, 128 runs (168 atoms): 143 to 1,090 s each on 16 vCPUs (AMD EPYC, Intel Xeon).", "HSE06 single point in our DFT code, 4 runs (168 atoms): 658 to 1,428 s each on 16 vCPUs (AMD EPYC, Intel Xeon)."]}